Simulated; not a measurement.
{"reaction": "Ta(NEtMe)5 → TaH(NEtMe)4 + MeN=CHMe", "what": "β-Hydride elimination from NEtMe in pentakis(ethylmethylamido)tantalum, in the gas", "ligands": {"NEtMe": "ethylmethylamido"}, "about": "Each species is calculated as one uncharged molecule in vacuum, in its lowest form found, whatever its form in a real solid, liquid or vapour. Molecules are chosen to fill series, and some have never been made.", "series": ["β-Hydride elimination from NEtMe in M(NEtMe)5, in the gas", "β-Hydride elimination from X in TaX5, in the gas", "β-Hydride elimination from NEtMe in Ta(NEtMe)Z4, in the gas"], "method": {"program": "The DFT code, in Gaussian basis sets, with all electrons and scalar relativity (X2C).", "structures": "Shapes, conformers and spins were searched with the learned potential OrbMol-v2. The lowest few of each spin were then relaxed in PBE0-D3(BJ), which also gave the harmonic vibrations. That used x2c-TZVPPall on C and H, and the energies' basis on other atoms.", "energies": "Single points on those structures, each with a search for lower electronic states, in x2c-TZVPPall (quadruple zeta from K on) with added diffuse functions, and with no counterpoise correction. Open shells are unrestricted, and so is a singlet where that lowers it. Each species has the spin that is lowest in ωB97M-V, which is the main method. ωB97M(2) is a double hybrid.", "thermal_terms": "An ideal gas at 1 bar, of rigid rotors with PBE0-D3(BJ)'s unscaled harmonic vibrations. The entropy of modes under about 100 cm⁻¹ is damped by Grimme's formula. Only one conformer counts, so entropies and free energies of floppy molecules are rough. All the methods share these terms, and the spin–orbit shift.", "charges_and_bond_orders": "Intrinsic charges and spin populations come from the DFT code's own form of intrinsic atomic orbitals, and bond orders are Wiberg–Mayer indices in similar orbitals.", "spin_orbit_coupling": "Its shift is that of self-consistent two-component PBE0, in a triple-zeta basis with spin–orbit core potentials on heavy atoms. A light degenerate radical has its first-order lowering instead, and a free F, Cl or Br atom has its hydride's shift plus that lowering (an atom's from the DFT code's built-in PBE atom)."}, "check_against_measurements": "This kind of step is unchecked, as the check had no such case. On 16 measured enthalpies of reductive elimination (of H2, CH4, SiH4 or a halogen, mostly from groups 13 and 14), ωB97M-V is off by a mean of 11 kJ/mol (3.7%), and passes the marks that were set beforehand.", "check_of_the_search": "Of 139 random reactions that were searched again, with 2.5 times the effort and other random starts, 0 of 263 species and 2 of 32 saddles came out over 4 kJ/mol lower. The largest fall in a barrier was 41 kJ/mol (13%). The reaction enthalpies moved by a mean of 0.1 kJ/mol (0.04%). That leaves out 1 whose repeat hadn't ended.", "products_less_reactants": {"enthalpy_at_298_K_kJ_per_mol": {"ωB97M-V": 135.7, "PBE0-D3(BJ)": 137.4, "r²SCAN-D4": 137.6, "ωB97M(2)": 142.7}, "agreement": "The 4 values agree on its sign. They span 7 kJ/mol, or 5% of ωB97M-V's.", "its_parts_kJ_per_mol": {"ωB97M-V electronic energy": 153.6, "spin–orbit shift": -0.4, "PBE0-D3(BJ) zero-point energy": -20.3, "heating to 298 K": 2.7}, "PBE0-D3(BJ)_entropy_at_298_K_J_per_mol_K": 210, "ωB97M-V_Gibbs_energy_at_1_bar_kJ_per_mol": {"298 K": 73, "500 K": 30, "700 K": -12}, "D3(BJ)_dispersion's_part_of_PBE0's_value_kJ_per_mol": 36.0}, "barrier": {"path": "One step, in the reactant's spin, in which a hydrogen moves from the ligand's β carbon to the centre, through a four-membered ring. No other mechanism was searched, and one may be faster.", "search": "It's the lowest found in 48 tries with the learned potential OrbMol-v2, refined in PBE0-D3(BJ). It was followed downhill to both sides in PBE0-D3(BJ) too.", "check_against_measurements": "This reaction counts as unchecked, as the check had too few cases like it. A check on 9 measured activation energies (of β-hydride elimination from alkyls of B, Al and Ga, and of the decay of SiH4, Si2H6 and GeH4) missed its marks, as only 5 gave a saddle in PBE0. With ωB97M-V added for such saddles, 9 of the same cases give one, and ωB97M-V is off by a mean of 10 kJ/mol (6.3%), and most on Si2H6, whose saddle lies under its products. Its changes between like molecules are 83% off, and too few are clear for a verdict.", "from_the_separate_reactants_to_the_saddle_without_tunnelling": {"enthalpy_at_298_K_kJ_per_mol": {"ωB97M-V": 152.1, "PBE0-D3(BJ)": 159.8, "r²SCAN-D4": 153.1, "ωB97M(2)": 155.1}, "agreement": "The 4 values agree on its sign. They span 8 kJ/mol, or 5% of ωB97M-V's.", "its_parts_kJ_per_mol": {"ωB97M-V electronic energy": 165.0, "spin–orbit shift": 0.1, "PBE0-D3(BJ) zero-point energy": -11.4, "heating to 298 K": -1.6}, "PBE0-D3(BJ)_entropy_at_298_K_J_per_mol_K": -12, "ωB97M-V_Gibbs_energy_at_1_bar_kJ_per_mol": {"298 K": 156, "500 K": 156, "700 K": 157}, "D3(BJ)_dispersion's_part_of_PBE0's_value_kJ_per_mol": -3.8}, "saddle_in_PBE0-D3(BJ)": {"imaginary_wavenumber_cm⁻¹": 176, "breaking": [{"bond": "C–H", "length_Å": 1.951, "order": 0.14}, {"bond": "Ta–N", "length_Å": 2.57, "order": 0.22}], "forming": [{"bond": "Ta–H", "length_Å": 1.821, "order": 0.61}], "moving_hydrogen's_intrinsic_charge_e": -0.25, "centre's_intrinsic_charge_e": 1.41, "atoms_Å": "Ta 0.000 0.000 0.000; C 2.246 3.197 -1.307; C 2.187 1.689 -1.104; N 1.580 1.265 0.156; C 2.376 1.728 1.268; H 1.257 3.648 -1.208; H 2.625 3.423 -2.306; H 2.908 3.680 -0.588; H 3.211 1.287 -1.163; H 1.636 1.243 -1.934; H 3.428 1.438 1.129; H 2.019 1.298 2.199; H 2.360 2.819 1.374; C -0.787 -1.583 3.148; C -1.067 -0.212 2.646; N -0.143 0.672 2.477; C -0.569 2.059 2.531; H -0.961 -1.566 4.230; H 0.245 -1.866 2.969; H -1.461 -2.317 2.710; H -2.115 0.109 2.720; H -1.351 -0.889 0.838; H -0.359 2.446 3.533; H -1.637 2.188 2.325; H -0.005 2.659 1.822; C -0.794 0.346 -4.080; C -1.132 -0.481 -2.847; N -0.042 -0.632 -1.896; C 1.054 -1.369 -2.494; H -0.435 1.338 -3.800; H -1.685 0.472 -4.698; H -0.031 -0.128 -4.699; H -1.447 -1.483 -3.175; H -1.982 -0.040 -2.332; H 1.784 -1.645 -1.737; H 1.573 -0.781 -3.260; H 0.689 -2.284 -2.979; C 3.456 -1.817 0.493; C 2.196 -1.695 1.337; N 0.973 -1.686 0.555; C 0.485 -3.017 0.302; H 4.344 -1.868 1.128; H 3.554 -0.950 -0.162; H 3.438 -2.715 -0.128; H 2.163 -2.530 2.054; H 2.255 -0.788 1.939; H 1.240 -3.637 -0.202; H -0.397 -2.986 -0.337; H 0.210 -3.541 1.230; C -1.618 3.682 -0.548; C -1.426 2.314 -1.186; N -1.633 1.175 -0.305; C -3.028 1.016 0.009; H -0.887 3.852 0.243; H -1.494 4.466 -1.299; H -2.615 3.793 -0.119; H -0.415 2.266 -1.601; H -2.103 2.230 -2.050; H -3.640 0.962 -0.905; H -3.426 1.853 0.600; H -3.188 0.099 0.571"}}, "rates": {"method": "Transition-state theory for this one path, with no tunnelling or recrossing. It's capped where the step or its reverse would outrun the collisions of hard spheres 5 Å across. It's the forward rate alone, in the high-pressure limit, so a small molecule at a reactor's pressure can be far slower, and a surface far faster. The rates aren't checked against measurements, and an error of 10 kJ/mol changes one 8-fold at 300 °C. The methods share their entropies, whose error can be tenfold too, and isn't in the spread.", "200 °C": {"log10_of_the_rate_per_s": {"ωB97M-V": -4.3, "PBE0-D3(BJ)": -5.1, "r²SCAN-D4": -4.4, "ωB97M(2)": -4.6}, "spread_across_methods_in_powers_of_ten": 0.9, "in_ωB97M-V": {"set_by": "the saddle", "ΔH_kJ_per_mol": 152, "log10_of_the_prefactor_of_exp(−ΔH/RT)_per_s": 12.5}}, "300 °C": {"log10_of_the_rate_per_s": {"ωB97M-V": -1.2, "PBE0-D3(BJ)": -1.9, "r²SCAN-D4": -1.3, "ωB97M(2)": -1.5}, "spread_across_methods_in_powers_of_ten": 0.7, "in_ωB97M-V": {"set_by": "the saddle", "ΔH_kJ_per_mol": 151, "log10_of_the_prefactor_of_exp(−ΔH/RT)_per_s": 12.6}}, "400 °C": {"log10_of_the_rate_per_s": {"ωB97M-V": 1.0, "PBE0-D3(BJ)": 0.4, "r²SCAN-D4": 0.9, "ωB97M(2)": 0.7}, "spread_across_methods_in_powers_of_ten": 0.6, "in_ωB97M-V": {"set_by": "the saddle", "ΔH_kJ_per_mol": 151, "log10_of_the_prefactor_of_exp(−ΔH/RT)_per_s": 12.7}}}, "species": [{"species": "Ta(NEtMe)5", "name": "pentakis(ethylmethylamido)tantalum", "formula": "C15H40N5Ta", "spin": "singlet", "starts_relaxed": {"by the learned potential": 60, "by DFT, until clearly higher": 2}, "in_PBE0-D3(BJ)": {"bonds_to_the_centre": [{"ligand": "NEtMe", "count": 4, "distances_Å": {"Ta–N": 2.04}, "bond_order": 0.92, "relaxed_force_constant_N_per_m": 271, "ligand's_intrinsic_charge_e": -0.31}, {"ligand": "NEtMe", "count": 1, "distances_Å": {"Ta–N": 1.977}, "bond_order": 1.01, "relaxed_force_constant_N_per_m": 355, "ligand's_intrinsic_charge_e": -0.25}], "angles_degrees": {"N–Ta–N": [86, 103, 104, 107, 146, 153]}, "centre's_charge_e": {"intrinsic": 1.52, "Bader": 2.68}, "dipole_moment_D": 0.83, "highest_filled_level_eV": -5.45, "orbital_gap_eV": 5.16, "zero_point_energy_kJ_per_mol": 1453.5, "entropy_at_298_K_J_per_mol_K": 787, "strongest_harmonic_infrared_bands_[cm⁻¹,km/mol]": [[1022, 457], [2963, 196], [2976, 413], [2999, 264], [3113, 177]], "atoms_Å": "Ta 0.000 0.000 0.000; C 2.064 3.113 -1.137; C 2.464 1.647 -1.044; N 1.814 0.933 0.040; C 2.551 1.132 1.272; H 0.997 3.201 -1.354; H 2.614 3.618 -1.934; H 2.265 3.648 -0.206; H 3.553 1.579 -0.918; H 2.224 1.162 -1.988; H 3.550 0.681 1.194; H 2.036 0.672 2.115; H 2.697 2.192 1.515; C -0.332 -0.128 3.898; C -1.186 0.359 2.737; N -0.415 1.026 1.703; C -0.196 2.415 2.003; H 0.225 0.693 4.355; H 0.387 -0.872 3.550; H -0.951 -0.585 4.674; H -1.967 1.034 3.119; H -1.719 -0.493 2.303; H 0.312 2.560 2.967; H -1.144 2.972 2.057; H 0.416 2.881 1.232; C 0.699 -2.359 -3.049; C 1.286 -1.064 -2.506; N 0.276 -0.147 -2.008; C -0.286 0.656 -3.059; H 0.180 -2.899 -2.255; H 1.481 -3.007 -3.451; H -0.017 -2.164 -3.851; H 1.881 -0.578 -3.294; H 1.992 -1.296 -1.703; H -1.071 1.303 -2.668; H -0.724 0.047 -3.862; H 0.474 1.301 -3.528; C 2.083 -3.550 0.394; C 1.544 -2.343 1.146; N 0.271 -1.846 0.654; C -0.816 -2.783 0.831; H 3.057 -3.834 0.797; H 2.203 -3.328 -0.667; H 1.425 -4.415 0.487; H 1.440 -2.602 2.211; H 2.275 -1.535 1.092; H -0.686 -3.690 0.230; H -1.763 -2.329 0.544; H -0.895 -3.090 1.884; C -2.946 2.452 -0.814; C -2.907 1.204 0.056; N -1.987 0.188 -0.421; C -2.626 -0.626 -1.435; H -3.202 2.218 -1.850; H -3.687 3.164 -0.442; H -1.971 2.946 -0.810; H -3.917 0.775 0.113; H -2.629 1.493 1.067; H -3.023 -0.035 -2.271; H -3.474 -1.176 -1.002; H -1.929 -1.352 -1.851"}}, {"species": "TaH(NEtMe)4", "name": "tetrakis(ethylmethylamido)hydridotantalum", "formula": "C12H33N4Ta", "spin": "singlet", "starts_relaxed": {"by the learned potential": 48, "by DFT, until clearly higher": 2}, "in_PBE0-D3(BJ)": {"bonds_to_the_centre": [{"ligand": "H", "count": 1, "distances_Å": {"Ta–H": 1.761}, "bond_order": 0.79, "relaxed_force_constant_N_per_m": 186, "ligand's_intrinsic_charge_e": -0.26}, {"ligand": "NEtMe", "count": 1, "distances_Å": {"Ta–N": 1.981}, "bond_order": 1.0, "relaxed_force_constant_N_per_m": 341, "ligand's_intrinsic_charge_e": -0.26}, {"ligand": "NEtMe", "count": 1, "distances_Å": {"Ta–N": 2.015}, "bond_order": 0.96, "relaxed_force_constant_N_per_m": 297, "ligand's_intrinsic_charge_e": -0.28}, {"ligand": "NEtMe", "count": 2, "distances_Å": {"Ta–N": 1.999}, "bond_order": 0.99, "relaxed_force_constant_N_per_m": 311, "ligand's_intrinsic_charge_e": -0.26}], "angles_degrees": {"H–Ta–N": [73, 74, 115, 131], "N–Ta–N": [98, 99, 101, 114, 146]}, "centre's_charge_e": {"intrinsic": 1.37, "Bader": 2.56}, "dipole_moment_D": 1.85, "highest_filled_level_eV": -5.72, "orbital_gap_eV": 5.45, "zero_point_energy_kJ_per_mol": 1180.3, "entropy_at_298_K_J_per_mol_K": 702, "strongest_harmonic_infrared_bands_[cm⁻¹,km/mol]": [[1025, 247], [1833, 231], [2963, 306], [2976, 315], [2992, 180]], "atoms_Å": "Ta 0.000 0.000 0.000; H 0.847 1.029 -1.150; C 0.295 -3.378 -1.819; C -0.540 -2.872 -0.655; N -1.003 -1.503 -0.813; C -2.140 -1.406 -1.702; H 1.186 -2.759 -1.931; H 0.607 -4.412 -1.650; H -0.263 -3.348 -2.757; H 0.051 -2.956 0.262; H -1.413 -3.523 -0.506; H -2.434 -0.367 -1.832; H -1.917 -1.812 -2.696; H -2.997 -1.965 -1.304; C 3.396 -1.190 1.858; C 2.286 -1.662 0.929; N 1.889 -0.696 -0.085; C 2.961 -0.444 -1.017; H 4.325 -1.001 1.319; H 3.104 -0.270 2.366; H 3.602 -1.949 2.616; H 2.603 -2.596 0.436; H 1.421 -1.924 1.544; H 3.391 -1.389 -1.383; H 2.591 0.118 -1.869; H 3.784 0.130 -0.571; C -2.718 2.401 1.346; C -2.519 1.379 0.237; N -1.251 1.487 -0.471; C -1.195 2.643 -1.324; H -2.689 3.422 0.963; H -3.686 2.256 1.831; H -1.937 2.295 2.099; H -2.611 0.375 0.670; H -3.342 1.456 -0.489; H -0.255 2.647 -1.872; H -1.267 3.583 -0.763; H -2.021 2.638 -2.050; C 1.209 2.137 2.128; C 0.470 1.045 2.877; N -0.157 0.090 1.995; C -0.930 -0.888 2.717; H 1.986 1.717 1.484; H 0.526 2.713 1.501; H 1.689 2.823 2.828; H -0.292 1.501 3.530; H 1.165 0.524 3.555; H -1.736 -0.417 3.300; H -1.393 -1.605 2.036; H -0.307 -1.455 3.426"}}, {"species": "MeN=CHMe", "name": "N-methylethanimine", "formula": "C3H7N", "smiles": "CC=NC", "spin": "singlet"}], "run_times": ["search over shapes, conformers and spins, with the learned potential OrbMol-v2, 3 runs (11 to 61 atoms): 27 to 1,913 s each on 4 vCPUs (AMD EPYC).", "PBE0-D3(BJ) relaxations and vibrations, in the DFT code, 2 runs (50 to 61 atoms): 1,441 to 1,493 s each on 32 vCPUs (AMD EPYC).", "single points in four functionals, with PBE0's charges and bond orders, in the DFT code, 3 runs (50 to 61 atoms): 493 to 631 s each on 32 vCPUs (AMD EPYC).", "PBE0-D3(BJ) relaxations and vibrations, in the DFT code (11 atoms): 15 s on 4 vCPUs (AMD EPYC).", "single points in four functionals, with PBE0's charges and bond orders, in the DFT code (11 atoms): 34 s on 4 vCPUs (AMD EPYC).", "PBE0 single points without and with spin–orbit coupling, in the DFT code, 2 runs (61 atoms): 51 to 61 s each on 32 vCPUs (AMD EPYC).", "PBE0 single points without and with spin–orbit coupling, in the DFT code (50 atoms): 76 s on 16 vCPUs (AMD EPYC).", "PBE0 single points without and with spin–orbit coupling, in the DFT code (11 atoms): 4 s on 4 vCPUs (AMD EPYC).", "search for the saddle point, with the learned potential OrbMol-v2 (61 atoms): 6,651 s on 4 vCPUs (AMD EPYC).", "PBE0-D3(BJ) saddle search and vibrations, in the DFT code (61 atoms): 2,553 s on 32 vCPUs (AMD EPYC)."]}